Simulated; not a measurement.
{"formula": "C13H12ClN3O4", "space_group": "C2/c", "property": "Bader charges", "method": {"name": "r²SCAN+rVV10, with Bader's analysis of the density", "program": "our DFT code", "known_error": "In our tests on over 100 crystals, our DFT code's and VASP's mean charges of an element differed by 0.01 e in the median, and by about 0.3 e at most, in perchlorates, where our DFT code's match a calculation with all the electrons."}, "notes": ["Sites are numbered by element in the order of the structure's list, and are given only where an element's atoms differ by 0.05 e or more.", "A Bader charge is not an oxidation state: in a salt it's usually smaller, and in an alloy it also counts how the atoms share the space.", "Our own script averages the atoms' charges, and gives any maximum of the density on a bond between two like atoms of a non-metal or metalloid to those atoms."], "caution": "The crystal's structure or ground state is in some doubt; see the notes after the results.", "structure": {"cell": {"a": 14.938, "b": 13.266, "c": 6.441, "beta": 101.27}, "sites": [["C", "4e", 0, 0.1649, 0.25], ["C", "8f", 0.0826, 0.0058, 0.2858], ["C", "8f", 0.0829, 0.1136, 0.2845], ["C", "8f", 0.1635, 0.0484, 0.8218], ["C", "8f", 0.1687, 0.1631, 0.3178], ["C", "8f", 0.2469, 0.0024, 0.356], ["C", "8f", 0.2483, 0.1101, 0.3511], ["H", "4e", 0, 0.2469, 0.25], ["H", "4e", 0, 0.8811, 0.25], ["H", "8f", 0.1136, 0.4895, 0.0772], ["H", "8f", 0.1618, 0.13, 0.8226], ["H", "8f", 0.1694, 0.2449, 0.3172], ["H", "8f", 0.1714, 0.378, 0.0704], ["H", "8f", 0.1863, 0.352, 0.625], ["O", "8f", 0.0213, 0.3933, 0.5817], ["O", "8f", 0.0776, 0.2672, 0.8353], ["N", "4e", 0, 0.9578, 0.25], ["N", "8f", 0.1734, 0.4517, 0.1085], ["Cl", "4e", 0, 0.669, 0.25]], "relaxed_in": "r²SCAN+rVV10", "starting_structure": "a measured one from the Crystallography Open Database"}, "values": {"mean_charges_e": {"C": 0.15, "H": 0.24, "O": -1.06, "N": -1.3, "Cl": 3.31}, "charges_of_unlike_sites_e": {"C1": -0.03, "C2": 0.44, "C3": 0.02, "C4": 0.03, "C5": -0.02, "C6": 0.54, "C7": -0.02, "H1": 0.1, "H2": 0.48, "H3": 0.48, "H4": 0.09, "H5": 0.06, "H6": 0.45, "H7": 0.09, "N1": -1.34, "N2": -1.28}, "mean_basin_volumes_Å3": {"C": 9.6, "H": 5.1, "O": 16.9, "N": 15.1, "Cl": 5.4}}, "ground_state": {"method": "r²SCAN+rVV10", "program": "our DFT code", "energy_above_hull_meV_per_atom": 426, "magnetic_order": "none"}, "notes_on_the_results": {"notes": ["The basins leave out 3% of the cell, where the density is under 0.001 electrons per bohr³.", "The remaining notes are on the crystal's structure and ground state.", "Its volume ends 6% smaller than in the measured structure from which it began. The calculation leaves out thermal and zero-point expansion.", "In our tests on crystals of molecules, so narrow a gap in r²SCAN+rVV10 was typically 25 to 40% narrower than HSE06's, which may itself be too narrow."]}, "run_times": {"this_property": ["Our DFT code, r²SCAN+rVV10 single point with Bader charges (66 atoms, 75 k-points): 32 s on 16 vCPUs (AMD EPYC)."]}}